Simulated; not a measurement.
{"formula": "YCuZnIn", "space_group": "F-43m", "property": "plasma frequency and Fermi velocity", "method": {"name": "r²SCAN", "program": "The DFT code and BoltzTraP2 26.3.1", "known_error": "In our tests on 28 metals, its plasma frequencies missed the measured ones by 13% in the median and were mostly too high, most of all in the magnets Fe and FeSn, at 1.7 and 2.6 times the measured."}, "notes": ["BoltzTraP2 interpolated the bands from 256 irreducible k-points. The sums over the Fermi surface are at 300 K, without spin–orbit coupling. The plasma frequency is Drude's, unscreened. All electrons are taken to have one mean free path λ, which isn't calculated. Correlations that make electrons heavier are left out."], "values": {"plasma_frequency_eV": 5.82, "rms_fermi_velocity_1e5_m_per_s": 9.59, "resistivity_times_mean_free_path_1e-16_ohm_m2": 14.0}, "structure": {"cell": {"a": 6.686}, "sites": [["Y", "4a", 0, 0, 0], ["Cu", "4c", 0.25, 0.25, 0.25], ["Zn", "4d", 0.75, 0.75, 0.75], ["In", "4b", 0.5, 0.5, 0.5]], "relaxed_in": "r²SCAN", "starting_structure": "a calculated one from the Open Quantum Materials Database"}, "ground_state": {"method": "r²SCAN", "program": "dft", "energy_above_hull_meV_per_atom": 93, "magnetic_order": "none"}, "notes_on_the_results": {"notes": ["On their own k-mesh, these sums have 0.26 states per eV and atom at the Fermi level."]}, "run_times": {"this_property": ["r²SCAN single point with band energies, 5 runs (4 atoms, 9×9×9 k-mesh): from 8 s (bands at 45 k-points) to 13 s (bands at 320 k-points) on 4 vCPUs (AMD EPYC), summing to 57 s.", "BoltzTraP2, band interpolation and Boltzmann transport, 3 runs (4 atoms): from 6 s (1 band, 45 irreducible k-points) to 9 s (2 bands, 256 irreducible k-points) on 4 vCPUs (AMD EPYC), summing to 22 s.", "Together these used 5.3 vCPU-minutes."]}}